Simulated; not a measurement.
{"formula": "Sr2AlWO6", "space_group": "I4/mmm", "property": "altermagnetism and spin splitting", "method": {"name": "r²SCAN+U (U = 3 eV on W)", "program": "dft", "known_error": "Its classing of a given order agreed with a second analysis for all 137 antiferromagnets in our tests, so it is as sure as the calculated order and structure."}, "notes": ["In the calculated order, spins are opposed in half of the W–W pairs at 5.47 Å and in all at 5.54 Å. The real crystal's pattern can be another.", "The values leave out spin–orbit coupling.", "The remaining notes are on the crystal's structure and ground state.", "The gap in r²SCAN+U may be too narrow, but a U on Mo or W can also open a gap in a crystal that is really a metal.", "The magnetic orders were compared without spin–orbit coupling, which is strong on W, and can change which is lowest.", "r²SCAN+U can choose the wrong magnetic order, or give one to a crystal that really has none.", "A U can give moments to a compound with one d electron that really has none, as it does the metal SrVO₃, and VO₂, whose ions really pair."], "caution": "The crystal's structure or ground state is in some doubt; see the notes after the results.", "structure": {"cell": {"a": 5.54, "c": 7.626}, "sites": [["Sr", "4d", 0, 0.5, 0.25], ["Al", "2a", 0, 0, 0], ["W", "2b", 0, 0, 0.5], ["O", "4e", 0, 0, 0.2503], ["O", "8h", 0.2437, 0.2437, 0]], "relaxed_in": "r²SCAN+U (U = 3 eV on W)", "starting_structure": "a calculated one, made by putting other elements into a structure from the Materials Project or the Crystallography Open Database and relaxing it with the learned potential PET-OMat"}, "values": {"is_altermagnet": false, "largest_spin_moment_within_a_sphere_μB": 0.41}, "ground_state": {"method": "r²SCAN+U", "program": "dft", "energy_above_hull_meV_per_atom": 15, "magnetic_order": "antiferromagnetic"}, "notes_on_the_results": {"notes": ["It isn't an altermagnet, since a translation takes one spin's atoms to the other's, which makes the two spins' bands the same at every k-point. None of the orders that were searched is one.", "The remaining notes are on the crystal's structure and ground state.", "The crystal's relaxation began in space group C2/m with 10 atoms in the primitive cell, and ended within 0.03 Å of the higher symmetry of space group I4/mmm.", "The lowest calculated mixture of competing phases rests on the fitted energy of W, with which that metal's compounds are usually off by 0.1 eV for each of its atoms, and seldom by over 0.3. Alloys and other metal-rich compounds of W are left out in r²SCAN+U, and one of them might lower the mixture."]}}